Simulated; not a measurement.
{"film": "amorphous In–Ga oxide (In:Ga = 1:2)", "defect": "a doubly ionised oxygen vacancy", "series": "Oxygen vacancies in whole cells of amorphous In–Ga–Zn oxides, from film to film", "method": "Plane-wave PAW DFT in our DFT code, at the one k-point (¼, ¼, ¼) and at the film's own fixed lattice. r²SCAN found the structures, with the middle of a smooth cutoff at 330 eV in the searches and then at 540 eV. HSE06, DD-PBE0 and HISS are single points at those structures, at 510 eV. DD-PBE0 has 1/ε∞ = 0.284 of exact exchange, by the film's calculated ε∞, and HISS is a double range-separated hybrid. An even number of electrons was relaxed without spin, and then tested for a lower magnetic state in r²SCAN, but not in the hybrids. \"HSE06, relaxed\" has each structure converged again in HSE06. The search alone was at the k-point (½, ½, ½). A site is named by the metals about its O in the perfect film. A vacancy's site is the O's place that is left over when all O are matched to those by the least movement. The vacancy was relaxed at every O, and again with each near O halfway into it. Further starts came from a learned potential, which relaxed nine hard shakes at every O, and annealed the 16 lowest sites for 16 ps at up to 900 K. The neutral vacancy was relaxed at every O and about the lowest ionised forms, with metals drawn together, but had no anneal of its own, which may raise the level. A neutral form counts only if it keeps its electrons, though one that gives them to the conduction band may lie lower. A minimum or a hop wasn't kept if its atoms that move over 0.5 Å (16 or more, for a neutral form) form a chain across the cell, and so join their own images. A glass can relax for good when it's disturbed. So at low or limiting minima the defect was undone and the film relaxed, and any gain of over 0.05 eV was added back there, and at each minimum that is nearer to that film than to the first. That test can miss a gain, so a low site may still owe some of its depth to one. It can also find a gain that a form hadn't taken, which puts that form too high. A vacancy's O was put back in its own place and in other holes, 24 of them for the lowest sites. Hops between those minima were then tried in rounds, the likeliest to carry the flow first, by nudged elastic bands, and each saddle was converged and relaxed down both sides. It gets the lesser of their gains, and lies no lower than either. A converged elastic band also joins its own ends, at its top, and a low one that failed to was run longer, with twice the images. A band can step over a narrow saddle or a gain, or pass through a minimum or a hop that spans the cell, and so may join its ends too low. A minimum's chain across the cell was counted from the first film. But once the search had ended, up to two refused minima of charge +2 were tested further, if they lay over 0.05 eV under the lowest and had no chain as counted from a film that had relaxed for good. Each was kept if it stayed that low after more tests for a gain, and also after allowing for its change against plain vacancies in a cell four times as large. A gain that those tests found was also added back at any kept minimum that is nearer to its film than to every earlier one. The long-range barrier is the top of the lowest way that was found from a site to its own periodic image, over the cell's lowest site, without the zero-point energy. The diffusivity D is that of one defect in equilibrium on the whole periodic network, as the mean of three axes. The search aims at the lowest way in any direction, so D is often that of one channel, which repeats from cell to cell. Rates are from harmonic transition-state theory with quantum modes and no thermal expansion, times Skodje and Truhlar's tunnelling factor for a parabolic barrier. A prefactor is one saddle's rate divided by exp(−barrier/kT), so it includes the zero-point energy, which the barrier leaves out. Every method's rate has r²SCAN's prefactor, in which any other mode within 15 cm⁻¹ of zero counts as 15. The modes are the whole cell's, at the search's settings. A site's share of the time includes its vibrations' free energy, and a rate from the lowest site counts only for that site's share. Only the sites and saddles that matter most were converged at 540 eV, and have their own hybrids and modes. The rest keep the search's energies, moved as those moved on average, though a hybrid can reorder them by a few tenths of an eV. A linear fit of ours, of the hybrids' energies to interatomic distances, then picked any further minima of charge +2 that a hybrid might put under the lowest, and up to three of those were converged too. One was passed over if it lay in another relaxed film, or if its own or a neighbour's undoing showed a gain in r²SCAN, or by that fit one of over half its depth in a hybrid. No value is the fit's. It also picked saddles to converge, where their assumed heights made a hybrid's way across seem too low or too high. A step's free energy is never taken as lower than that of either end. Where unconverged minima more than halved D in that way, the weightiest were converged too. A missed hop would make D too low, and a missed deeper site too high. A real film also has rarer and deeper sites than one cell, and other defects that trap, so fewer defects should move more slowly there. A formation energy has the Fermi level at the same method's conduction edge, with the atoms at rest, counts O from ½O₂ and H from ½H₂, and has Kumagai and Oba's correction for a charge's images, as the mean over the cell's converged structures at that charge. The level is the Fermi level at which the lowest forms that were found at the two charges tie, wherever they lie in the cell. It's counted from that edge, so one in the gap is negative. D is the vacancy's, as the net flow of O that it carries, and not a tracer's. D at the edge is for the Fermi level at the conduction edge, if the ionised vacancy freely becomes the cell's lowest neutral one, which is assumed not to move. That one's hops would raise it, and a lower neutral form would lower it. It leaves out the charge +1, and the change in vibrations between those two. In, Ga and Zn count as bonded to O within 2.65, 2.35 and 2.5 Å, and to H within 2.45, 2.2 and 2.25. A bond to O is broken or made if it passes that by 0.15 Å on both sides. Each quantity is over those cells that have it. Without the gains that were added back, r²SCAN's mean barrier in the search would be 1.51 eV and not 1.43.", "film's_making": "The film is modelled by 8 cubic, periodic and stoichiometric cells of 180 atoms, with no surface and no hydrogen of their own. A learned potential cooled each from a melt, at 10 K/ps from 1,900 to 700 K, at no pressure. r²SCAN relaxed the cells to zero pressure, though a cube keeps a shear stress of about 1 GPa, and aged them: it put a vacancy (neutral, and +2) or a proton at each O, or a hydride beside each metal atom, relaxed, undid that and relaxed again, and kept any form that was over 0.04 eV lower with no O–O or metal–metal bond. A wider search can still find lower ones. A sputtered or ALD film isn't made so, and its structure may differ.", "known_errors": {"sites": "In six cells of different compositions, r²SCAN's search for the ionised vacancy went on with more starts at every O, about 65% more hops and a longer anneal at 1,000 K, which lowered the lowest site in two, by 0.05 and 0.15 eV (2 and 10% of the long-range barrier). None of those cells was of lowered density. A minimum that is nearer to several relaxed films than to the first takes the greatest of their gains, which may be too much. At the search's own sites every method takes r²SCAN's gain, which the lowest has in about a third of the cells. Some of a site's depth in a hybrid may be a gain of the film's that r²SCAN lacks. The remaining tests were of defects at single sites in such films. Forms in five compositions were relaxed again in cells eight times as large, in r²SCAN at the lower cutoff and with no new search. Some bare vacancies then gave their electrons to the band, and fell by 0.4 to 1.5 eV (30% of r²SCAN's gap or more), so the small cell can hold forms that a film wouldn't. They were all three neutral ones whose filled level lay within 0.3 eV of the conduction edge, three of 13 from there to 0.7, and seven of nine at +1 within 0.6, but none of 13 deeper forms. With electrons kept at the defect, 39 levels moved by 0.05 eV (root mean square; 4% of that gap), and 81 formation energies by 0.06, but 20 others, in which more than five atoms move over 0.5 Å, by 0.18 (15%). At the same structures, 16 r²SCAN levels differed in VASP by 0.04 eV, and 40 formation energies by 0.07 (root mean squares; 3 and 5% of the gap). From each method's conduction edge, 29 levels lay on average 0.57 eV higher in r²SCAN than in the RPA with G₀W₀'s edge, and 0.40 higher in HSE06 (19 and 14% of G₀W₀'s gap). DD-PBE0's and HISS's differed from the RPA's by 2 and 5% of it (root mean squares), though their gaps are 17% wider.", "diffusion": "An ionised vacancy's change fills much of so small a cell, so one cell's figures are rough. In six cells of different compositions, r²SCAN's search went on with more starts at every O, about 65% more hops and a longer anneal at 1,000 K. That found a lower way across in three, by 0.10 to 0.32 eV, and moved the barrier by 0.13 eV (root mean square; 9%) and D at 300 °C by 0.9 of a decade. In 12 cells the lowest site and the two weightiest saddles were converged again in a cell eight times as large, in r²SCAN at the lower cutoff and with no new search. The heights of 19 saddles moved by 0.27 eV (root mean square; 19% of the mean barrier), and by up to 0.8, while 5 didn't converge. None of those cells was of lowered density. A minimum that is nearer to several relaxed films than to the first takes the greatest of their gains, which may be too much. At the search's own sites every method takes r²SCAN's gain, which the lowest has in about a third of the cells. Some of a site's depth in a hybrid may be a gain of the film's that r²SCAN lacks. The remaining tests were of single hops in such films. At the full cutoff and with opposite finite differences, 12 hops' r²SCAN prefactors moved by 0.08 of a decade (root mean square; 20%), but the harmonic approximation itself wasn't tested. At the same structures, 31 r²SCAN barriers differed in VASP by 0.05 eV (root mean square; 6%). Against the RPA at the same structures, 36 barriers of defects with H were on average 12% lower in r²SCAN, and 7 to 8% in HSE06 and DD-PBE0, while HISS's scattered by 12%. For 24 of bare vacancies, the root mean square difference was 5% in HSE06 and DD-PBE0, 10% in r²SCAN and 14% in HISS."}, "lab_check": {"sites": "We found no measured thermodynamic level or formation energy of this defect in an amorphous film, so those and their trends with composition are unchecked. In crystalline ZnO, each method makes the vacancy deep, with no stable +1 charge, as is observed. Its filled level's depth there was 32% (1.0 eV) less than its absorption peak's energy in HSE06, which misses our bar of 0.8 eV, and 9 to 11% less in DD-PBE0 and HISS. With no bar set, 53 neutral vacancies' filled levels in amorphous InGaZnO₄ were compared with the mean optical depths of states in two sorts of transistor, which were put down to vacancies only by comparison with DFT. On average HSE06's were 17 and 31% too shallow, DD-PBE0's 36 and 13% too deep, and HISS's within 15%. HSE06's gap of amorphous InGaZnO₄ is 21% under measured ones, and DD-PBE0's and HISS's are 8 to 9% over.", "diffusion": "We found no measured barrier or rate that is known to be this defect's, so these values are unchecked. Models of films' anneals and transistors' drift that were built on like calculations have missed their tests against measurements."}, "density_g/cm³": 5.82, "cells": 8, "the level (+2/0) between a cell's lowest forms, from the conduction edge, in eV": {"cells": 8, "mean": {"r²SCAN": 0.33, "HSE06": 0.15, "DD-PBE0": -0.27, "HISS": -0.1, "HSE06, relaxed": 0.12}, "standard_deviation": {"r²SCAN": 0.1, "HSE06": 0.1, "DD-PBE0": 0.11, "HISS": 0.15, "HSE06, relaxed": 0.09}, "least": {"r²SCAN": 0.16, "HSE06": -0.05, "DD-PBE0": -0.49, "HISS": -0.4, "HSE06, relaxed": -0.05}, "most": {"r²SCAN": 0.46, "HSE06": 0.27, "DD-PBE0": -0.16, "HISS": 0.14, "HSE06, relaxed": 0.24}}, "a cell's lowest formation energy at charge +2, with the Fermi level at the conduction edge, in eV": {"cells": 8, "mean": {"r²SCAN": 2.17, "HSE06": 2.29, "DD-PBE0": 3.17, "HISS": 3.1, "HSE06, relaxed": 2.34}, "standard_deviation": {"r²SCAN": 0.19, "HSE06": 0.23, "DD-PBE0": 0.25, "HISS": 0.32, "HSE06, relaxed": 0.22}, "least": {"r²SCAN": 1.9, "HSE06": 2.0, "DD-PBE0": 2.8, "HISS": 2.52, "HSE06, relaxed": 2.06}, "most": {"r²SCAN": 2.44, "HSE06": 2.55, "DD-PBE0": 3.46, "HISS": 3.47, "HSE06, relaxed": 2.58}}, "a cell's lowest formation energy at charge 0, with the Fermi level at the conduction edge, in eV": {"cells": 8, "mean": {"r²SCAN": 2.84, "HSE06": 2.58, "DD-PBE0": 2.63, "HISS": 2.9, "HSE06, relaxed": 2.58}, "standard_deviation": {"r²SCAN": 0.15, "HSE06": 0.17, "DD-PBE0": 0.18, "HISS": 0.22, "HSE06, relaxed": 0.17}, "least": {"r²SCAN": 2.57, "HSE06": 2.38, "DD-PBE0": 2.39, "HISS": 2.55, "HSE06, relaxed": 2.37}, "most": {"r²SCAN": 3.04, "HSE06": 2.81, "DD-PBE0": 2.89, "HISS": 3.14, "HSE06, relaxed": 2.81}}, "the long-range barrier at charge +2, in eV": {"cells": 8, "mean": {"r²SCAN": 1.42, "HSE06": 1.58, "DD-PBE0": 1.64, "HISS": 1.84, "HSE06, relaxed": 1.58}, "standard_deviation": {"r²SCAN": 0.36, "HSE06": 0.35, "DD-PBE0": 0.34, "HISS": 0.34, "HSE06, relaxed": 0.35}, "least": {"r²SCAN": 0.99, "HSE06": 1.15, "DD-PBE0": 1.19, "HISS": 1.52, "HSE06, relaxed": 1.14}, "most": {"r²SCAN": 1.92, "DD-PBE0": 2.18, "HISS": 2.54, "HSE06, relaxed": 2.09}}, "D's activation energy from 100 to 400 °C, in eV": {"cells": 8, "mean": {"r²SCAN": 1.37, "HSE06": 1.5, "DD-PBE0": 1.58, "HISS": 1.83, "HSE06, relaxed": 1.51}, "standard_deviation": {"r²SCAN": 0.4, "HSE06": 0.38, "DD-PBE0": 0.37, "HISS": 0.37, "HSE06, relaxed": 0.39}, "least": {"r²SCAN": 0.86, "HSE06": 1.01, "DD-PBE0": 1.06, "HISS": 1.48, "HSE06, relaxed": 0.99}, "most": {"r²SCAN": 2.0, "DD-PBE0": 2.09, "HISS": 2.59}}, "the formation energy at charge +2 at the top of the lowest way of hops across a cell, with the Fermi level at the conduction edge, in eV": {"cells": 8, "mean": {"r²SCAN": 3.59, "HSE06": 3.86, "DD-PBE0": 4.81, "HISS": 4.94, "HSE06, relaxed": 3.92}, "standard_deviation": {"r²SCAN": 0.29, "HSE06": 0.26, "DD-PBE0": 0.26, "HISS": 0.24, "HSE06, relaxed": 0.28}, "least": {"r²SCAN": 3.22, "HSE06": 3.54, "DD-PBE0": 4.44, "HISS": 4.5, "HSE06, relaxed": 3.55}, "most": {"r²SCAN": 3.92, "HSE06": 4.14, "DD-PBE0": 5.08, "HISS": 5.21, "HSE06, relaxed": 4.21}}, "log10 of D, in cm²/s, at 100 °C": {"cells": 8, "mean": {"r²SCAN": -19.5, "HSE06": -21.2, "DD-PBE0": -22.0, "HISS": -25.2, "HSE06, relaxed": -21.3}, "standard_deviation": {"r²SCAN": 4.8, "HSE06": 4.8, "DD-PBE0": 4.9, "HISS": 5.0, "HSE06, relaxed": 4.8}}, "log10 of D, in cm²/s, at 200 °C": {"cells": 8, "mean": {"r²SCAN": -15.6, "HSE06": -16.9, "DD-PBE0": -17.5, "HISS": -20.0, "HSE06, relaxed": -16.9}, "standard_deviation": {"r²SCAN": 3.7, "HSE06": 3.8, "DD-PBE0": 3.9, "HISS": 4.0, "HSE06, relaxed": 3.8}}, "log10 of D, in cm²/s, at 300 °C": {"cells": 8, "mean": {"r²SCAN": -13.0, "HSE06": -14.1, "DD-PBE0": -14.5, "HISS": -16.6, "HSE06, relaxed": -14.1}, "standard_deviation": {"r²SCAN": 3.0, "HSE06": 3.1, "DD-PBE0": 3.2, "HISS": 3.3, "HSE06, relaxed": 3.1}}, "log10 of D, in cm²/s, at 400 °C": {"cells": 8, "mean": {"r²SCAN": -11.3, "HSE06": -12.1, "DD-PBE0": -12.5, "HISS": -14.2, "HSE06, relaxed": -12.2}, "standard_deviation": {"r²SCAN": 2.5, "HSE06": 2.6, "DD-PBE0": 2.7, "HISS": 2.8, "HSE06, relaxed": 2.5}}, "log10 of D at the edge, in cm²/s, at 100 °C": {"cells": 8, "mean": {"r²SCAN": -19.5, "HSE06": -21.4, "DD-PBE0": -29.1, "HISS": -28.4, "HSE06, relaxed": -21.4}, "standard_deviation": {"r²SCAN": 4.8, "HSE06": 4.9, "DD-PBE0": 5.8, "HISS": 5.8, "HSE06, relaxed": 4.9}}, "log10 of D at the edge, in cm²/s, at 200 °C": {"cells": 8, "mean": {"r²SCAN": -15.6, "HSE06": -17.0, "DD-PBE0": -23.0, "HISS": -22.5, "HSE06, relaxed": -17.1}, "standard_deviation": {"r²SCAN": 3.7, "HSE06": 3.9, "DD-PBE0": 4.6, "HISS": 4.6, "HSE06, relaxed": 3.8}}, "log10 of D at the edge, in cm²/s, at 300 °C": {"cells": 8, "mean": {"r²SCAN": -13.0, "HSE06": -14.2, "HSE06, relaxed": -14.2}, "standard_deviation": {"r²SCAN": 3.0, "HSE06": 3.1, "DD-PBE0": 3.8, "HISS": 3.8, "HSE06, relaxed": 3.1}}, "log10 of D at the edge, in cm²/s, at 400 °C": {"cells": 8, "mean": {"r²SCAN": -11.3, "HSE06": -12.2, "DD-PBE0": -16.2, "HISS": -16.0, "HSE06, relaxed": -12.3}, "standard_deviation": {"r²SCAN": 2.5, "HSE06": 2.6, "DD-PBE0": 3.3, "HISS": 3.3, "HSE06, relaxed": 2.6}}, "r²SCAN's_energy_at_charge_+2_after_a_plain_relaxation,_over_its_cell's_mean,_by_the_metals_about_the_O_eV": {"Ga2": "-0.40, with a standard deviation of 0.77 over 10 sites", "InGa3": "-0.28, with a standard deviation of 0.69 over 42 sites", "Ga4": "-0.27, with a standard deviation of 0.74 over 9 sites", "In3Ga": "-0.20, with a standard deviation of 0.69 over 41 sites", "In2Ga2": "-0.14, with a standard deviation of 0.69 over 103 sites", "In2Ga": "0.05, with a standard deviation of 0.74 over 149 sites", "InGa2": "0.06, with a standard deviation of 0.79 over 312 sites", "Ga3": "0.07, with a standard deviation of 0.81 over 170 sites", "In3": "0.18, with a standard deviation of 0.52 over 13 sites"}}